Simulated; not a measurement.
{"formula": "SrMn4Sb12", "space_group": "Im-3", "property": "electric field gradients and quadrupole couplings", "method": {"name": "r²SCAN", "program": "dft", "known_error": "In our tests on 74 crystals, none a known magnet or with a U, 83 quadrupole couplings lay typically 10% from the measured ones, but small ones can be far off, and in four salts with nearly degenerate d orbitals Fe's Mössbauer splittings were mostly 1.6 to 3 times too large."}, "notes": ["The gradients are for atoms at rest. Vzz is the tensor's principal value of largest size. A coupling is the size of eQVzz/h, for the isotope's tabulated quadrupole moment Q (Stone, IAEA, INDC(NDS)-0833, 2021).", "Spin–orbit coupling is left out, which can move the gradients at and beside Sb. In our tests it moved some heavy elements' by next to nothing, and Bi's in Bi₂Se₃ by over half.", "The remaining notes are on the crystal's structure and ground state.", "r²SCAN can give a metal moments that are too large, or that the real one lacks, and can choose the wrong order."], "caution": "Some of these results are doubtful; see the notes after them.", "values": {"sites": {"Sr": {"Vzz_1e21_V_per_m2": 1.15, "asymmetry": 0.78, "isotope": "87Sr", "quadrupole_coupling_size_MHz": 8.49, "highest_NQR_line_MHz": 1.34}, "Mn": {"Vzz_1e21_V_per_m2": -0.35, "asymmetry": 0.9, "isotope": "55Mn", "quadrupole_coupling_size_MHz": 2.82, "highest_NQR_line_MHz": 0.757}, "Sb": {"Vzz_1e21_V_per_m2": -19.9, "asymmetry": 0.38, "Vzz_axis": "along ⟨100⟩", "isotope": "121Sb", "quadrupole_coupling_size_MHz": 262, "highest_NQR_line_MHz": 76.5}}}, "structure": {"cell": {"a": 9.632}, "sites": [["Sr", "2a", 0, 0, 0], ["Mn", "8c", 0.25, 0.25, 0.25], ["Sb", "24g", 0, 0.1504, 0.3428]], "relaxed_in": "r²SCAN", "starting_structure": "a calculated one from the Alexandria database"}, "ground_state": {"method": "r²SCAN", "program": "dft", "energy_above_hull_meV_per_atom": 68, "magnetic_order": "antiferromagnetic"}, "notes_on_the_results": {"notes": ["By Löwdin's projections, Sb's p orbital along the axis of Vzz holds 1.31 electrons, and the two across it 1.06 each on average. These counts move charge from anions to cations, so they compare only between sites with like neighbours, and to about 0.03 electron. In our tests such counts followed large changes of a gradient, but not always those of about 10%.", "At Sr and Mn, a coarser mesh of k-points may change the gradient by up to a quarter, or by 0.04 × 10²¹ V/m² where it is small.", "The gradients are those of the magnetic state, whose order, uneven filling of the orbitals or slight distortion can give a site a gradient or an asymmetry that the structure's symmetry forbids. Where it makes a site's atoms differ, the largest is given. Vzz runs from −19.9 to −16.0 at Sb. An NQR line leaves out the hyperfine field of that order, which would split it.", "Where the asymmetry is near 1, Vzz's sign and axis say little.", "The remaining notes are on the crystal's structure and ground state.", "In its magnetic order, a distortion strains the crystal by up to 0.4% and shifts atoms by up to 0.03 Å, which is averaged out in the structure that is given."]}, "run_times": {"this_property": ["r²SCAN single point with electric field gradients, 2 runs (34 atoms, spin-polarised): 58 s (54 k-points) and 2.5 min (108 k-points) on 16 vCPUs (AMD EPYC).", "r²SCAN single point (34 atoms, 108 k-points, spin-polarised): 2.6 min on 16 vCPUs (AMD EPYC).", "Together these used 96 vCPU-minutes."]}}